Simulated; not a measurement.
{"step": "H in the O vacancy → the vacancy + H on a nearby anion, in a cell of charge +1", "site": "a vacancy of O", "place": "0.5 Å into the amorphous La₂O₃ from interface 1, amorphous La₂O₃ under amorphous HfO₂", "stack": "amorphous La₂O₃ on amorphous HfO₂", "series": ["the reactions of one O vacancy (at O65, a vacancy of O) in a stack of amorphous La₂O₃ on amorphous HfO₂, by the reagent", "the step H in the O vacancy → the vacancy + H on a nearby anion, in a cell of charge +1, at the O vacancy of amorphous La₂O₃ in a stack of amorphous La₂O₃ on amorphous HfO₂, by its depth at interface 1, amorphous La₂O₃ under amorphous HfO₂"], "model": "The clean cell has 210 atoms and is 11.0 × 11.0 Å in the plane. It repeats 13 Å of amorphous La₂O₃ and 12 Å of amorphous HfO₂, with no vacuum. The periodic stack has 13 Å of amorphous La₂O₃ and 12 Å of amorphous HfO₂, with two abrupt interfaces and no hydrogen. Both glasses were melted and quenched together, with walls to keep their cations from mixing, on the learned potential NEP89, and then annealed on the learned potential PET-MAD, while a restraint kept the layers from polarising along the normal. This one was chosen from 8 that r²SCAN relaxed, by their energies, gaps, built-in fields and odd coordinations. r²SCAN aged it by keeping whichever of 280 local disturbances lowered it, and relaxed its atoms and its period at a fixed area. It is one model of many possible local structures.", "method": "Plane-wave PAW DFT in our DFT code, with waves that fade out about a cutoff of 510 eV and end at 561, the one k-point (¼, ¼, ¼) and 0.01 eV of Gaussian smearing. A model of springs sketched routes for this step, with its possible partners and the sides from which they meet. A learned potential followed those, and proposed 4 routes. The meta-GGA r²SCAN took a single point at each one's top, and relaxed the ends of each, with all atoms free in a fixed lattice. It ran a climbing-image nudged elastic band of five inner images on 2 of them, and the one with about the lowest top is given, with a preference for the named bonds and for low ends. The screened hybrid HSE06 then relaxed that route's ends and band again. The values in the double range-separated hybrid HISS are single points on HSE06's structures. A charge's periodic images are removed by this study's own solution of Komsa and Pasquarello's model for layered dielectrics. A band edge is the bulk's in the same functional, lined up by the potential in its layer. Every functional's start, top and end were solved with a search for lower electronic states. This is one step at one site of one model, and another mechanism can be lower. The energies have no vibrations, tunnelling or temperature.", "known_errors": "Against 10 measured activation energies of H₂'s reaction with dangling bonds and of the H's loss, with zero-point terms, HSE06 was 0.35 eV off on average (16% of their size). That missed our marks, but beat predicting no change between like cases. The others' mean misses were: HISS 0.36 eV (17%), r²SCAN 0.39 eV (18%). At the Si and Ge of a channel, its barriers counted from H₂ in the gas were on average 0.33 eV too low (21%), and its energies to free an H atom 0.48 eV too high (18%). Some of the measured barriers count from H₂ dissolved in the oxide, which could move that first error by 0.1 eV (6%) either way. Those are all in Si, SiGe, SiC or SiO₂, and no other material's, passivant's or step's energy was checked. In 162 cases drawn at random, a wider search from another seed found a top over 0.1 eV lower in r²SCAN for 11, by up to 1.05 eV (65% of its barrier). In 124 cases, VASP's r²SCAN barrier on the same structures differed by 0.01 eV on average (0.9%).", "notes": ["In r²SCAN an atom over 5 Å away moves by over 0.4 Å between the ends, so the energies may include a change in the stack itself.", "The two paths differ in whether La26–O64, La32–O206 and La28–O64 change, so some of the functionals' spread may come from that.", "In r²SCAN the end is lower with more unpaired spins than the path had, and has that state's energy, without a relaxation of its own."], "conventions": "The reaction energy is the end's less the start's. Each is this route's own local minimum, with the reactants or the products side by side, and their lowest form can lie well under it. Atoms keep their numbers in the clean stack, but for added ones and the site's own H, which follow those, and z runs across the layers. Each near atom is given in one periodic image, so a bond may cross the cell's edge. An IAO charge is an atom's charge in our DFT code's intrinsic atomic orbitals. This thin cell's gap is wider than the bulk's, so it can hold a carrier on atoms that it would leave in a thick layer.", "bonds_in_HSE06": {"broken": ["La26–H211", "La30–H211", "La32–H211", "Hf128–H211"], "formed": ["Hf108–O195", "Hf117–O160", "O206–H211"]}, "barrier_eV": {"HSE06": 3.09, "HISS": 3.3, "r²SCAN": 3.02}, "reverse_barrier_eV": {"HSE06": 0.48, "HISS": 0.57, "r²SCAN": 0.46}, "reaction_energy_eV": {"HSE06": 2.61, "HISS": 2.73, "r²SCAN": 2.55}, "agreement_of_the_functionals": {"spread_of_the_barrier": "0.28 eV, or 9% of HSE06's barrier", "all_give_the_reaction_energy_one_sign": true}, "paths": {"HSE06": {"distance_along_it_angstrom": [0.0, 1.23, 2.28, 3.48, 4.39, 5.27, 6.31], "uncorrected_energy_eV": [0.0, 0.05, 0.58, 3.1, 2.95, 2.69, 2.61], "lengths_angstrom": {"La26–H211": [2.75, 2.98, 3.8, 4.82, 5.13, 5.35, 5.42], "La30–H211": [2.43, 2.4, 2.33, 2.92, 3.58, 4.13, 4.19], "La32–H211": [2.44, 2.39, 2.29, 2.47, 2.7, 2.9, 2.91], "Hf108–O195": [3.13, 3.26, 3.3, 3.31, 3.04, 2.82, 2.52], "Hf117–O160": [2.93, 2.93, 2.91, 2.92, 2.86, 2.76, 2.56], "Hf128–H211": [2.09, 2.06, 2.01, 2.28, 2.48, 2.58, 2.69], "O206–H211": [3.43, 3.14, 2.43, 1.11, 0.97, 0.98, 0.98]}}, "r²SCAN": {"distance_along_it_angstrom": [0.0, 0.94, 1.88, 2.91, 3.83, 4.81, 5.81], "uncorrected_energy_eV": [0.0, 0.09, 0.81, 3.02, 2.88, 2.62, 2.58], "lengths_angstrom": {"La26–O64": [2.64, 2.56, 2.52, 2.56, 2.65, 2.81, 3.4], "La26–H211": [2.78, 3.0, 3.87, 4.7, 5.03, 5.31, 5.35], "La28–O64": [3.68, 3.81, 3.82, 3.83, 3.77, 3.56, 2.93], "La30–H211": [2.45, 2.43, 2.41, 2.96, 3.61, 4.11, 4.17], "La32–O206": [2.97, 3.18, 3.42, 3.23, 3.35, 3.28, 3.31], "La32–H211": [2.46, 2.43, 2.35, 2.54, 2.76, 2.96, 2.96], "Hf108–O195": [3.16, 3.31, 3.32, 3.33, 3.03, 2.72, 2.46], "Hf117–O160": [2.88, 2.88, 2.87, 2.88, 2.82, 2.68, 2.51], "Hf128–H211": [2.09, 2.06, 2.04, 2.3, 2.48, 2.61, 2.71], "O206–H211": [3.33, 2.98, 2.27, 1.1, 0.97, 0.98, 0.98]}}}, "hydrogen's_vibrations_in_r²SCAN": {"moving_atoms_with_all_others_held": ["H211"], "harmonic_modes_per_cm": {"start": [866, 949, 1229], "top": [847, 963, 1354], "end": [854, 1085, 3217]}, "note": "The top's unstable mode needs atoms that are held here, so it isn't among these, and the top's zero-point term keeps a mode too many.", "zero_point_energy_to_add_eV": {"barrier": {"H": 0.007, "D": 0.005}, "reverse_barrier": {"H": -0.124, "D": -0.087}, "reaction_energy": {"H": 0.131, "D": 0.093}}}, "rates": {"about": "Estimates as (kT/h) exp(−barrier/kT), with any zero-point term above, and with no entropy or tunnelling. They are for atoms that already lie as at that end, so the supply of a reactant isn't in them. A barrier under 0.15 eV has none, nor has a path with no top between its ends, or an end that is held or that lies over a dip. The isotope ratio is from the harmonic partition functions of the modes above. An error of 0.1 eV is a factor of 18 at 125 °C, and of 6 at 400 °C.", "forward at 125 °C": {"log10_per_second": {"HSE06": -26.3, "HISS": -28.9, "r²SCAN": -25.4}, "spread_in_decades": 3.5, "rate_over_that_with_D_for_every_moving_H": 0.9}, "forward at 400 °C": {"log10_per_second": {"HSE06": -10.0, "HISS": -11.6, "r²SCAN": -9.5}, "spread_in_decades": 2.1, "rate_over_that_with_D_for_every_moving_H": 1.0}, "reverse at 125 °C": {"log10_per_second": {"HSE06": 8.4, "HISS": 7.3, "r²SCAN": 8.7}, "spread_in_decades": 1.4, "rate_over_that_with_D_for_every_moving_H": 2.8}, "reverse at 400 °C": {"log10_per_second": {"HSE06": 10.5, "HISS": 9.8, "r²SCAN": 10.6}, "spread_in_decades": 0.8, "rate_over_that_with_D_for_every_moving_H": 1.7}}, "electrons_in_HSE06": {"gap of amorphous La₂O₃, eV": 4.72, "start": {"iao_charges": {"H211": -0.28, "Hf128": 1.48, "La30": 1.01, "La32": 1.05, "La26": 1.14, "O206": -0.74}, "localised orbitals over the valence edge of amorphous La₂O₃": [{"eV": 4.96, "spin": "both", "filling": 0.0, "largest_shares": {"La32": 0.08, "H211": 0.07, "Hf107": 0.04, "La30": 0.04}}]}, "top": {"iao_charges": {"H211": 0.19, "Hf128": 1.34, "La30": 0.91, "La32": 0.85, "La26": 1.1, "O206": -0.75}, "localised orbitals over the valence edge of amorphous La₂O₃": [{"eV": 2.72, "spin": "both", "filling": 1.0, "largest_shares": {"H211": 0.28, "Hf128": 0.15, "La32": 0.11, "La30": 0.1}}, {"eV": 4.86, "spin": "both", "filling": 0.0, "largest_shares": {"H211": 0.07, "La32": 0.07, "Hf128": 0.06, "La30": 0.05}}]}, "end": {"iao_charges": {"H211": 0.35, "Hf128": 1.29, "La30": 0.89, "La32": 0.91, "La26": 0.99, "O206": -0.77}, "localised orbitals over the valence edge of amorphous La₂O₃": [{"eV": 2.93, "spin": "both", "filling": 1.0, "largest_shares": {"Hf128": 0.28, "La30": 0.14, "La32": 0.14, "La26": 0.11}}, {"eV": 4.72, "spin": "both", "filling": 0.0, "largest_shares": {"Hf128": 0.14, "La26": 0.08, "La32": 0.07, "La30": 0.06}}]}}, "ends_in_HSE06": {"start": [{"atom": "H211", "bonds_angstrom": {"Hf128": 2.088, "La30": 2.434, "La32": 2.439, "La26": 2.754}, "bond_angles_degrees": [90.6, 105.5, 107.5, 115.0, 117.3, 117.8]}, {"atom": "Hf128", "bonds_angstrom": {"O147": 1.966, "O137": 2.015, "O158": 2.074, "H211": 2.088, "O135": 2.186, "O210": 2.211, "O140": 2.589}}, {"atom": "La30", "bonds_angstrom": {"O39": 2.248, "O43": 2.346, "H211": 2.434, "O40": 2.445, "O58": 2.495, "O166": 2.589, "O158": 2.748}}, {"atom": "La32", "bonds_angstrom": {"O87": 2.321, "O156": 2.366, "O166": 2.371, "H211": 2.439, "O149": 2.449, "O151": 2.728, "O206": 2.954, "O147": 2.999}}, {"atom": "La26", "bonds_angstrom": {"O81": 2.351, "O40": 2.362, "O62": 2.422, "O47": 2.557, "O135": 2.683, "O75": 2.691, "H211": 2.754, "O190": 2.848}}, {"atom": "O206", "bonds_angstrom": {"Hf108": 1.986, "Hf114": 1.998, "La32": 2.954}, "bond_angles_degrees": [95.4, 126.1, 137.7]}], "end": [{"atom": "H211", "bonds_angstrom": {"O206": 0.979}}, {"atom": "Hf128", "bonds_angstrom": {"O147": 1.957, "O137": 2.03, "O158": 2.091, "O135": 2.137, "O210": 2.426, "O140": 2.761}}, {"atom": "La30", "bonds_angstrom": {"O39": 2.233, "O43": 2.404, "O40": 2.465, "O58": 2.526, "O158": 2.739, "O166": 2.769}}, {"atom": "La32", "bonds_angstrom": {"O166": 2.334, "O156": 2.335, "O87": 2.347, "O149": 2.58, "O151": 2.688, "O147": 3.047}}, {"atom": "La26", "bonds_angstrom": {"O81": 2.315, "O40": 2.403, "O62": 2.501, "O135": 2.64, "O75": 2.699, "O47": 2.707, "O190": 2.926}}, {"atom": "O206", "bonds_angstrom": {"H211": 0.979, "Hf114": 2.155, "Hf108": 2.235}, "bond_angles_degrees": [99.8, 109.8, 142.6]}]}, "near_atoms_in_HSE06_angstrom": {"start": {"H211": [1.61, -0.42, -1.19], "O206": [-0.96, 0.29, 0.96], "Hf128": [1.66, -1.72, 0.43], "O147": [1.89, 0.01, 1.34], "O158": [-0.12, -2.19, -0.52], "La32": [0.84, 1.86, -0.78], "Hf114": [-1.82, -1.45, 0.49], "O58": [-2.17, -0.73, -1.41], "La30": [-0.14, -0.74, -2.85], "Hf108": [-1.15, 1.7, 2.34], "O149": [0.12, 3.02, 1.25], "O87": [-1.3, 2.65, -1.19], "O210": [0.42, -2.18, 2.2], "O163": [0.65, 1.41, 3.22], "O194": [-3.66, -0.53, 0.89], "O135": [3.72, -1.24, -0.11], "O169": [-2.68, 2.56, 1.09], "O151": [2.97, 2.35, 0.86], "O166": [0.6, 1.73, -3.13], "Hf103": [1.5, -0.48, 3.52], "O157": [-2.28, -1.99, 2.55], "O137": [2.17, -3.63, 0.82], "O40": [2.12, -0.86, -3.79], "O55": [-2.58, 0.88, 3.52], "O140": [2.82, -1.98, 2.73], "O156": [2.09, 3.83, -1.21], "La26": [4.0, -0.15, -2.55], "O195": [-0.84, 2.48, 5.36], "O160": [-2.43, -4.06, 4.08], "Hf117": [-0.83, 4.56, 4.67]}, "top, those over 0.1 Å from the start": {"H211": [0.0, 0.0, 0.0], "O206": [-0.73, 0.11, 0.83], "Hf128": [1.5, -1.67, 0.42], "O147": [1.95, -0.05, 1.45], "O158": [-0.32, -2.38, -0.4], "La32": [0.95, 2.07, -0.96], "Hf114": [-2.05, -1.58, 0.4], "La30": [-0.15, -0.59, -2.85], "Hf108": [-1.14, 1.59, 2.2], "O210": [0.52, -2.18, 2.29], "O194": [-3.37, -0.23, 1.11], "O135": [3.58, -1.28, -0.16], "O166": [0.65, 2.0, -3.27], "O157": [-2.2, -2.22, 2.43], "O40": [2.1, -0.72, -3.73], "O140": [2.92, -1.97, 2.88], "O156": [2.27, 3.96, -1.33], "La26": [4.12, -0.13, -2.5]}, "end, those over 0.1 Å from the start": {"H211": [0.09, 0.16, 1.28], "O206": [-0.88, 0.29, 1.24], "Hf128": [1.76, -1.68, 0.25], "La32": [0.93, 1.94, -0.87], "O58": [-2.11, -0.65, -1.34], "Hf108": [-1.11, 1.94, 2.73], "O163": [0.77, 1.4, 3.22], "O194": [-3.57, -0.49, 0.94], "O169": [-2.59, 2.53, 1.22], "O166": [0.67, 1.92, -3.19], "O40": [2.12, -0.78, -3.95], "O156": [2.19, 3.87, -1.26], "O195": [-0.84, 2.33, 5.21], "O160": [-2.36, -4.18, 4.08], "Hf117": [-0.85, 4.83, 4.65]}}, "other_routes_in_r²SCAN": ["Its end relaxed to the start's bonds, or most of the way.", "Its top lies 0.27 eV over the given one's."], "run_times": ["r²SCAN relaxation in our DFT code (210 atoms): 86 s on 16 vCPUs (AMD EPYC).", "r²SCAN single point with a search for lower states in our DFT code, 5 runs (210 atoms): 409 to 3,108 s each on 16 vCPUs (AMD EPYC, Intel Xeon).", "sketches of the reaction's routes from a model of springs: 4 s on 2 vCPUs (AMD EPYC).", "searches for saddles and their ends with a learned potential, and not DFT (210 atoms): 17 s on one shared H100.", "r²SCAN single point in our DFT code, 4 runs (210 atoms): 96 to 133 s each on 16 vCPUs (Intel Xeon 6975P-C, Intel Xeon Platinum 8488C).", "r²SCAN relaxation of a reaction's end in our DFT code, 8 runs (210 atoms): 221 to 1,050 s each on 16 vCPUs (AMD EPYC 9755, Intel Xeon, Intel Xeon 6975P-C).", "r²SCAN elastic band in our DFT code, 2 runs (210 atoms): 1,544 to 3,673 s each on 16 vCPUs (Intel Xeon).", "HSE06 relaxation in our DFT code (210 atoms): 26 s on one H200.", "HSE06 single point with a search for lower states in our DFT code (210 atoms): 53 s on one H200.", "HSE06 relaxation of a reaction's end in our DFT code, 2 runs (210 atoms): 930 to 2,011 s each on 16 vCPUs (AMD EPYC, Intel Xeon).", "HSE06 elastic band in our DFT code (210 atoms): 5,975 s on 32 vCPUs (AMD EPYC).", "HSE06 single point with a search for lower states in our DFT code, 4 runs (210 atoms): 58 to 122 s each on one H100.", "HISS single point with a search for lower states in our DFT code, 4 runs (210 atoms): 73 to 217 s each on one H100.", "HISS single point with a search for lower states in our DFT code (210 atoms): 81 s on one H200.", "r²SCAN displacements of hydrogen in our DFT code, 3 runs (210 atoms): 337 to 524 s each on 16 vCPUs (Intel Xeon)."]}